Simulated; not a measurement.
{"formula": "Ca8Pd5Pt", "space_group": "I-4", "property": "relaxed structure and formation energy", "method": {"name": "r²SCAN", "program": "our DFT code", "known_error": "On alloys and other crystals with few anions or none in our tests, it missed measured formation enthalpies by 0.05 eV per atom and volumes by 1.5% on average. Its competing phases and elements may have used any of our builds. Put on one zero, their energies agreed within 0.13 meV per atom in nine of ten, but about one magnetic run in fifty ended in another state."}, "notes": ["A learned potential took the relaxation's first steps, and DFT finished it. No distortion of lower symmetry was looked for, except any that an order of spins or orbitals brings, so the crystal may be unstable against one.", "The values with spin–orbit coupling rest on a further run, with no atom moved. All the others leave it out. In our tests on six compounds, our DFT code and VASP differed by 0.01 eV per atom on average in the coupling's effect on the formation energy.", "The hull is built from a list of measured and predicted phases of these elements, in the same method. Most of those were relaxed by a learned potential and then loosely by DFT, which in a few left the potential's cell as it was.", "In our tests the cohesive energies of 22 transition metals missed by 0.4 eV per atom on average, and a compound carries its elements' errors in proportion.", "The states at the Fermi level are averaged over about 0.1 eV.", "A label such as Ca1 counts that element's sites, in the structure's order.", "The formation energy is relative to fcc Ca, fcc Pd (ferromagnetic in r²SCAN, unlike the real metal; the moments lower that metal by about 10 meV per Pd atom) and fcc Pt.", "Our list of phases has no other structure of this formula, so none was compared."], "values": {"formation_energy_eV_per_atom": -0.628, "energy_above_hull_meV_per_atom": 59, "cohesive_energy_eV_per_atom": 3.69, "band_gap_eV": 0.0, "states_at_fermi_level_per_eV_per_atom": 0.31, "unenhanced_sommerfeld_coefficient_mJ_per_K2_per_mol_of_atoms": 0.74, "density_g_per_cm3": 5.09, "volume_Å3_per_atom": 24.41, "magnetic_order": "none", "formation_energy_with_spin_orbit_eV_per_atom": -0.613, "band_gap_with_spin_orbit_eV": 0.0, "states_at_fermi_level_with_spin_orbit_per_eV_per_atom": 0.32, "dimensions_of_bonding": 3, "is_polar": false, "nearest_neighbours_Å": {"Ca–Pd": 2.9, "Ca–Pt": 2.9}, "neighbours": {"Ca1": "5 Pd (3 at 2.90, 1 at 3.21 and 1 at 3.25 Å), 1 Pt at 3.15 Å and 3 Ca (2 at 3.40 and 1 at 3.46 Å)", "Ca2": "1 Pt at 2.90 Å, 5 Pd at 2.91 to 3.23 Å and 3 Ca (1 at 3.40, 1 at 3.46 and 1 at 3.47 Å)", "Pd1": "8 Ca (4 at 2.90 and 4 at 3.23 Å)", "Pd2": "8 Ca at 2.90 to 3.25 Å", "Pt": "8 Ca (4 at 2.90 and 4 at 3.15 Å)"}, "lowest_mixture_of_other_formulas": [{"formula": "Ca3Pd2", "space_group": "R-3", "share_of_atoms": 0.536, "formation_energy_eV_per_atom": -0.621, "structure_is_from": "the Materials Project"}, {"formula": "CaPd", "space_group": "Cmcm", "share_of_atoms": 0.286, "formation_energy_eV_per_atom": -0.67, "structure_is_by_analogy": true}, {"formula": "Ca3Pt2", "space_group": "R-3", "share_of_atoms": 0.179, "formation_energy_eV_per_atom": -0.911, "structure_is_from": "the Materials Project"}], "energy_above_that_mixture_meV_per_atom": 59}, "structure": {"cell": {"a": 8.818, "c": 8.789}, "sites": [["Ca", "8g", 0.0647, 0.3185, 0.9485], ["Ca", "8g", 0.0684, 0.1843, 0.3106], ["Pd", "2a", 0, 0, 0], ["Pd", "8g", 0.1217, 0.2505, 0.6308], ["Pt", "2c", 0, 0.5, 0.25]], "relaxed_in": "r²SCAN", "before_relaxation": {"source": "a calculated one from the Alexandria database", "space_group": "I-4", "cell": {"a": 8.872, "c": 8.853}, "sites": [["Ca", "8g", 0.0661, 0.3192, 0.9483], ["Ca", "8g", 0.0684, 0.1838, 0.3091], ["Pd", "2a", 0, 0, 0], ["Pd", "8g", 0.122, 0.2506, 0.6295], ["Pt", "2c", 0, 0.5, 0.25]]}}, "notes_on_the_results": {"notes": ["No lower state came from starting with parallel spins."]}, "run_times": {"relaxation_and_ground_state": ["The learned potential PET-MAD, first guess at the structure, which DFT may not use (14 atoms): 9 s on 4 vCPUs (AMD EPYC).", "Our DFT code, r²SCAN single point, 4 runs (14 atoms): from 17 s (3×3×3 k-mesh, spin-polarised) to 59 s (96 k-points, spin-polarised, light settings) on 4 vCPUs, summing to 2.0 min.", "Our DFT code, r²SCAN single point (14 atoms, 256 k-points): 13 s on 16 vCPUs (AMD EPYC).", "Our DFT code, r²SCAN relaxation (14 atoms, 108 k-points, 4 steps): 8 s on 16 vCPUs (AMD EPYC).", "Our DFT code, r²SCAN single point with band energies (14 atoms, 5×5×5 k-mesh, bands at 130 k-points): 29 s on 16 vCPUs (AMD EPYC).", "Our DFT code, r²SCAN single point with density of states (14 atoms, 4×4×4 k-mesh, 8×8×8 k-mesh for the density of states): 17 s on 16 vCPUs (AMD EPYC).", "Our DFT code, r²SCAN+SOC single point with density of states (14 atoms, 4×4×4 k-mesh, 8×8×8 k-mesh for the density of states): 56 s on 16 vCPUs (AMD EPYC).", "Together these used 41 vCPU-minutes."]}}